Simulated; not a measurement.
{"formula": "Sr2NbWN5", "space_group": "Cmc2_1", "property": "relaxed structure and formation energy", "method": {"name": "r²SCAN", "program": "dft", "known_error": "On compounds other than oxides and halides in our tests, it missed measured formation enthalpies by 0.06 eV per atom and volumes by 1.6% on average. Its competing phases and elements may have used one too. Put on one zero, their energies agreed within 0.13 meV per atom in nine of ten, but about one magnetic run in fifty ended in another state."}, "notes": ["A learned potential took the relaxation's first steps, and DFT finished it. No distortion of lower symmetry was looked for, except any that an order of spins or orbitals brings, so the crystal may be unstable against one.", "The values with spin–orbit coupling rest on a further run, with no atom moved. All the others leave it out.", "The hull is built from a list of measured and predicted phases of these elements, in the same method. Most of those were relaxed by a learned potential and then loosely by DFT, which in a few left the potential's cell as it was.", "In our tests the cohesive energies of 22 transition metals missed by 0.4 eV per atom on average, and a compound carries its elements' errors in proportion.", "A label such as Sr1 counts that element's sites, in the structure's order.", "The formation energy is relative to fcc Sr (ferromagnetic in r²SCAN, unlike the real metal; the moments lower that metal by about 8 meV per Sr atom), bcc Nb, bcc W and N₂ molecules.", "Our list of phases has no other structure of this formula, so none was compared.", "The gap in r²SCAN is typically 20 to 30% too narrow, by our tests."], "values": {"formation_energy_eV_per_atom": -1.083, "energy_above_hull_meV_per_atom": 21, "cohesive_energy_eV_per_atom": 5.74, "band_gap_eV": 2.33, "gap_is_direct": false, "least_direct_gap_eV": 2.45, "density_g_per_cm3": 6.39, "volume_Å3_per_atom": 15.08, "magnetic_order": "none", "formation_energy_with_spin_orbit_eV_per_atom": -1.076, "band_gap_with_spin_orbit_eV": 2.32, "least_direct_gap_with_spin_orbit_eV": 2.44, "dimensions_of_bonding": 3, "is_polar": true, "nearest_neighbours_Å": {"W–N": 1.79, "Nb–N": 1.82, "Sr–N": 2.61}, "neighbours": {"Sr1": "8 N (6 at 2.61 to 2.70 and 2 at 3.13 Å)", "Sr2": "7 N (4 at 2.64, 2 at 2.77 and 1 at 2.85 Å) [1 more N at 3.39 Å]", "Nb": "6 N (1 at 1.82, 2 at 2.05, 2 at 2.38 and 1 at 2.73 Å), 2 W at 3.14 Å, 3 Sr (1 at 3.33 and 2 at 3.39 Å) and 2 Nb at 3.34 Å [NbN₆ octahedron, uneven bonds, angles 72 to 109°]", "W": "4 N (1 at 1.79, 1 at 1.86 and 2 at 1.92 Å), 2 Nb at 3.14 Å and 2 W at 3.34 Å [WN₄ tetrahedron, angles 103 to 120°]", "N1": "2 W at 1.92 Å (120° apart), 1 Sr at 2.70 Å and 1 Nb at 2.73 Å", "N2": "2 Nb at 2.05 Å (109° apart) and 3 Sr (1 at 2.68 and 2 at 2.77 Å)", "N3": "1 W at 1.86 Å, 2 Nb at 2.38 Å and 3 Sr (1 at 2.85 and 2 at 3.13 Å)", "N4": "1 Nb at 1.82 Å and 4 Sr (2 at 2.61 and 2 at 2.64 Å)", "N5": "1 W at 1.79 Å and 4 Sr (2 at 2.64 and 2 at 2.70 Å)"}, "shortest_distances_of_other_pairs_Å": {"Sr–Sr": 3.34, "Sr–W": 3.46}, "lowest_mixture_of_other_formulas": [{"formula": "Sr3W2N6", "space_group": "I4/mmm", "share_of_atoms": 0.611, "formation_energy_eV_per_atom": -1.064, "structure_is_by_analogy": true}, {"formula": "Nb3N5", "space_group": "Cmcm", "share_of_atoms": 0.222, "formation_energy_eV_per_atom": -1.075, "structure_is_from": "the Materials Project"}, {"formula": "Sr2NbN3", "space_group": "C2/c", "share_of_atoms": 0.167, "formation_energy_eV_per_atom": -1.292, "structure_is_from": "the Materials Project"}], "energy_above_that_mixture_meV_per_atom": 21}, "structure": {"cell": {"a": 3.335, "b": 14.776, "c": 11.016}, "sites": [["Sr", "4a", 0, 0.1086, 0], ["Sr", "4a", 0, 0.1392, 0.3519], ["Nb", "4a", 0, 0.219, 0.6348], ["W", "4a", 0, 0.4452, 0.234], ["N", "4a", 0, 0.0349, 0.6513], ["N", "4a", 0, 0.2889, 0.0277], ["N", "4a", 0, 0.3236, 0.2775], ["N", "4a", 0, 0.3397, 0.6684], ["N", "4a", 0, 0.4977, 0.8769]], "relaxed_in": "r²SCAN", "before_relaxation": {"source": "a calculated one from the Alexandria database", "space_group": "Cmc2_1", "cell": {"a": 3.368, "b": 14.811, "c": 11.156}, "sites": [["Sr", "4a", 0, 0.1076, 0], ["Sr", "4a", 0, 0.1396, 0.348], ["Nb", "4a", 0, 0.2185, 0.6315], ["W", "4a", 0, 0.4445, 0.2332], ["N", "4a", 0, 0.0352, 0.6511], ["N", "4a", 0, 0.2888, 0.0247], ["N", "4a", 0, 0.3218, 0.2755], ["N", "4a", 0, 0.3411, 0.6661], ["N", "4a", 0, 0.4981, 0.8763]]}}, "notes_on_the_results": {"notes": ["Through its 8 N, Sr1 shares faces with 2 Sr, edges with 4 Sr, 3 Nb and 2 W, and corners with 4 Sr, 3 Nb and 2 W. Through its 7 N, Sr2 shares faces with 2 Sr, edges with 4 Sr and 3 Nb, and corners with 4 Sr, 2 Nb and 3 W. Through its 6 N, Nb shares edges with 6 Sr, 2 Nb and 2 W, and corners with 5 Sr. Through its 4 N, W shares edges with 2 Sr and 2 Nb, and corners with 5 Sr and 2 W (W–N–W 120°).", "No moments survive from a start with parallel spins.", "The band gap is indirect, from a point near k = (0.2, 1, 0) to a point near k = (0.22, 0, 0). The least direct gap lies at a point near k = (0.23, 1, 0). Here k is in the reciprocal axes of the conventional cell."]}, "run_times": {"relaxation_and_ground_state": ["The learned potential PET-MAD, first guess at the structure, which DFT may not use (18 atoms): 13 s on 4 vCPUs (Intel Xeon).", "r²SCAN single point, 3 runs (18 atoms): from 17 s (24 k-points) to 42 s (160 k-points) on 4 vCPUs (AMD EPYC), summing to 91 s.", "r²SCAN relaxation (18 atoms, 40 k-points, 9 steps): 48 s on 4 vCPUs (AMD EPYC).", "r²SCAN single point with band energies (18 atoms, 40 k-points, bands at 67 k-points): 14 s on 16 vCPUs (AMD EPYC).", "r²SCAN single point with band energies, 2 runs (18 atoms, 40 k-points): 22 s (bands at 11 k-points) and 30 s (bands at 30 k-points) on 4 vCPUs (AMD EPYC).", "r²SCAN+SOC single point with band energies (18 atoms, 24 k-points, bands at 14 k-points): 18 s on 16 vCPUs (AMD EPYC).", "Together these used 22 vCPU-minutes."]}}